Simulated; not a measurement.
{"series": "Wet etching of Si(CH₃)(OH)₂–OSiH₃, with 1 further water molecule", "what_changes": "the etchant", "about": "These values are gathered from the members' own records, and the series may have further members that aren't given here. A pair of members is compared in the methods that have both. The methods disagree on it if two put it in opposite orders, each by more than any stated margin, and it's otherwise too close to tell if one is within that margin. Signs are counted likewise. A percentage is null where the mean size is within the margin. Agreement between methods doesn't show that they're right.", "quantities": [{"quantity": "the free-energy barrier at 25 °C, in kJ/mol, as the largest rise from the separate reactants, their complex or an intermediate", "methods_and_checks": ["Each cluster is a free molecule, whose name gives the bond that breaks after a dash, or as atoms 1 and 2 of its SMILES, and one step's rate isn't a film's etch rate. The functionals' values are def2-TZVPD single points by PySCF 2.15.1, in SMD water unless another continuum is named, on B3LYP-D4's structures, which a learned potential proposed, and with B3LYP-D4's vibrations. Any CCSD(T) is Psi4 1.11's DLPNO, with MP2's correction to the basis limit and ωB97M-V's solvation. The separate reactants are the cluster alone, and the etchant with its waters, each at 1 mol/L but for water, which is pure. Every method's barrier is along the path whose top is the lowest found by ωB97M-V, though it may start from a minimum beside that path, and every method's highest free energy is on that same path, which needn't be the lowest by the other methods. These calculations missed their check against measurements. ωB97M-V's barriers are 13 kJ/mol (17%) off on average for molecules in water, and order 49 of 53 clearly different pairs rightly, but its differences are about as far off as the measured ones are large. Against films' etch rates it's 27 kJ/mol (30%) off for Si, Ge and their compounds, and 44 (54%) too low for metals' oxides. It orders only 24 of 35 clear pairs of films rightly, and wrongly makes nitride faster than silica in dilute HF, and Ge slower than Si in H₂O₂.", {"for": ["OH⁻", "H₃O⁺ (hydrolysis)", "F⁻", "HF₂⁻"], "about": "The continuum alone hydrates a small ion too weakly, so with few waters the separate reactants lie too high, by tens of kJ/mol where there are none, and the levels above them are too low. The barrier can still be much higher, with so little water to carry a proton or hydrate the group that leaves."}, {"for": ["OH⁻", "H₃O⁺ (hydrolysis)"], "about": "Water's own path also runs in such a bath, so a barrier above water's doesn't mean that this etchant slows the step."}], "members": [{"member": "water", "note": "Direct.", "ωB97M-V": 128.6, "PBE0-D3(BJ)": 124.2, "r²SCAN-D4": 115.4, "LC-ωPBE-D3(BJ)": 128.3, "CCSD(T)": 137.3, "ωB97M-V in C-PCM": 131.1}, {"member": "OH⁻", "note": "Associative.", "ωB97M-V": 52.9, "PBE0-D3(BJ)": 58.0, "r²SCAN-D4": 54.4, "LC-ωPBE-D3(BJ)": 55.7, "CCSD(T)": 56.0, "ωB97M-V in C-PCM": 46.8}, {"member": "H₃O⁺ (hydrolysis)", "note": "Associative.", "ωB97M-V": 77.6, "PBE0-D3(BJ)": 82.4, "r²SCAN-D4": 84.5, "LC-ωPBE-D3(BJ)": 81.0, "CCSD(T)": 81.3, "ωB97M-V in C-PCM": 66.9}, {"member": "HF", "note": "Associative.", "ωB97M-V": 86.2, "PBE0-D3(BJ)": 88.9, "r²SCAN-D4": 77.7, "LC-ωPBE-D3(BJ)": 90.9, "CCSD(T)": 94.9, "ωB97M-V in C-PCM": 92.9}, {"member": "F⁻", "note": "Associative.", "ωB97M-V": 39.5, "PBE0-D3(BJ)": 46.3, "r²SCAN-D4": 41.9, "LC-ωPBE-D3(BJ)": 47.1, "CCSD(T)": 36.7, "ωB97M-V in C-PCM": 42.2}, {"member": "HF₂⁻", "note": "Associative.", "ωB97M-V": 52.6, "PBE0-D3(BJ)": 59.2, "r²SCAN-D4": 49.8, "LC-ωPBE-D3(BJ)": 62.0, "CCSD(T)": 56.2, "ωB97M-V in C-PCM": 55.4}, {"member": "H₃PO₄", "note": "Associative.", "ωB97M-V": 90.6, "PBE0-D3(BJ)": 90.6, "r²SCAN-D4": 87.9, "LC-ωPBE-D3(BJ)": 91.4, "ωB97M-V in C-PCM": 97.4}], "agreement": {"margin": 4.0, "all methods": {"on_each_member's_sign": {"agree": 7, "disagree": 0}, "on_each_pair's_order": {"agree": 17, "disagree": 2, "too_close_to_tell": 2}}, "PBE0-D3(BJ) against ωB97M-V": {"on_each_member's_sign": {"agree": 7, "disagree": 0}, "on_each_pair's_order": {"agree": 19, "disagree": 0, "too_close_to_tell": 2}, "mean_difference": 3.09, "mean_absolute_difference_as_percent_of_the_mean_size": 5.8, "mean_absolute_difference_in_changes_between_members_as_percent_of_their_mean_size": 13.1}, "r²SCAN-D4 against ωB97M-V": {"on_each_member's_sign": {"agree": 7, "disagree": 0}, "on_each_pair's_order": {"agree": 18, "disagree": 1, "too_close_to_tell": 2}, "mean_difference": -2.34, "mean_absolute_difference_as_percent_of_the_mean_size": 7.2, "mean_absolute_difference_in_changes_between_members_as_percent_of_their_mean_size": 22.9}, "LC-ωPBE-D3(BJ) against ωB97M-V": {"on_each_member's_sign": {"agree": 7, "disagree": 0}, "on_each_pair's_order": {"agree": 19, "disagree": 0, "too_close_to_tell": 2}, "mean_difference": 4.06, "mean_absolute_difference_as_percent_of_the_mean_size": 5.5, "mean_absolute_difference_in_changes_between_members_as_percent_of_their_mean_size": 11.8}, "ωB97M-V in C-PCM against ωB97M-V": {"on_each_member's_sign": {"agree": 7, "disagree": 0}, "on_each_pair's_order": {"agree": 20, "disagree": 0, "too_close_to_tell": 1}, "mean_difference": 0.671, "mean_absolute_difference_as_percent_of_the_mean_size": 7.3, "mean_absolute_difference_in_changes_between_members_as_percent_of_their_mean_size": 20.8}, "CCSD(T) against ωB97M-V": {"on_each_member's_sign": {"agree": 6, "disagree": 0}, "on_each_pair's_order": {"agree": 14, "disagree": 0, "too_close_to_tell": 1}, "mean_difference": 4.17, "mean_absolute_difference_as_percent_of_the_mean_size": 7.0, "mean_absolute_difference_in_changes_between_members_as_percent_of_their_mean_size": 13.0}}}, {"quantity": "the path's highest free energy above the separate reactants at 25 °C, in kJ/mol", "methods_and_checks": ["Each cluster is a free molecule, whose name gives the bond that breaks after a dash, or as atoms 1 and 2 of its SMILES, and one step's rate isn't a film's etch rate. The functionals' values are def2-TZVPD single points by PySCF 2.15.1, in SMD water unless another continuum is named, on B3LYP-D4's structures, which a learned potential proposed, and with B3LYP-D4's vibrations. Any CCSD(T) is Psi4 1.11's DLPNO, with MP2's correction to the basis limit and ωB97M-V's solvation. The separate reactants are the cluster alone, and the etchant with its waters, each at 1 mol/L but for water, which is pure. Every method's barrier is along the path whose top is the lowest found by ωB97M-V, though it may start from a minimum beside that path, and every method's highest free energy is on that same path, which needn't be the lowest by the other methods. These calculations missed their check against measurements. ωB97M-V's barriers are 13 kJ/mol (17%) off on average for molecules in water, and order 49 of 53 clearly different pairs rightly, but its differences are about as far off as the measured ones are large. Against films' etch rates it's 27 kJ/mol (30%) off for Si, Ge and their compounds, and 44 (54%) too low for metals' oxides. It orders only 24 of 35 clear pairs of films rightly, and wrongly makes nitride faster than silica in dilute HF, and Ge slower than Si in H₂O₂.", {"for": ["OH⁻", "H₃O⁺ (hydrolysis)", "F⁻", "HF₂⁻"], "about": "The continuum alone hydrates a small ion too weakly, so with few waters the separate reactants lie too high, by tens of kJ/mol where there are none, and the levels above them are too low. The barrier can still be much higher, with so little water to carry a proton or hydrate the group that leaves."}, {"for": ["OH⁻", "H₃O⁺ (hydrolysis)"], "about": "Water's own path also runs in such a bath, so a barrier above water's doesn't mean that this etchant slows the step."}], "members": [{"member": "water", "ωB97M-V": 128.6, "PBE0-D3(BJ)": 124.2, "r²SCAN-D4": 115.4, "LC-ωPBE-D3(BJ)": 128.3, "CCSD(T)": 137.3, "ωB97M-V in C-PCM": 131.1}, {"member": "OH⁻", "ωB97M-V": 28.7, "PBE0-D3(BJ)": 31.4, "r²SCAN-D4": 24.1, "LC-ωPBE-D3(BJ)": 35.7, "CCSD(T)": 31.2, "ωB97M-V in C-PCM": 11.8}, {"member": "H₃O⁺ (hydrolysis)", "ωB97M-V": 77.6, "PBE0-D3(BJ)": 82.4, "r²SCAN-D4": 84.5, "LC-ωPBE-D3(BJ)": 81.0, "CCSD(T)": 81.3, "ωB97M-V in C-PCM": 66.9}, {"member": "HF", "ωB97M-V": 86.2, "PBE0-D3(BJ)": 88.9, "r²SCAN-D4": 77.7, "LC-ωPBE-D3(BJ)": 90.9, "CCSD(T)": 94.9, "ωB97M-V in C-PCM": 92.9}, {"member": "F⁻", "ωB97M-V": 23.9, "PBE0-D3(BJ)": 26.9, "r²SCAN-D4": 17.5, "LC-ωPBE-D3(BJ)": 34.7, "CCSD(T)": 21.7, "ωB97M-V in C-PCM": 24.6}, {"member": "HF₂⁻", "ωB97M-V": 52.6, "PBE0-D3(BJ)": 59.2, "r²SCAN-D4": 49.8, "LC-ωPBE-D3(BJ)": 62.0, "CCSD(T)": 56.2, "ωB97M-V in C-PCM": 55.4}, {"member": "H₃PO₄", "ωB97M-V": 90.6, "PBE0-D3(BJ)": 90.6, "r²SCAN-D4": 87.9, "LC-ωPBE-D3(BJ)": 91.4, "ωB97M-V in C-PCM": 97.4}], "agreement": {"margin": 4.0, "all methods": {"on_each_member's_sign": {"agree": 7, "disagree": 0}, "on_each_pair's_order": {"agree": 17, "disagree": 2, "too_close_to_tell": 2}}, "PBE0-D3(BJ) against ωB97M-V": {"on_each_member's_sign": {"agree": 7, "disagree": 0}, "on_each_pair's_order": {"agree": 20, "disagree": 0, "too_close_to_tell": 1}, "mean_difference": 2.2, "mean_absolute_difference_as_percent_of_the_mean_size": 5.0, "mean_absolute_difference_in_changes_between_members_as_percent_of_their_mean_size": 9.1}, "r²SCAN-D4 against ωB97M-V": {"on_each_member's_sign": {"agree": 7, "disagree": 0}, "on_each_pair's_order": {"agree": 19, "disagree": 1, "too_close_to_tell": 1}, "mean_difference": -4.47, "mean_absolute_difference_as_percent_of_the_mean_size": 9.2, "mean_absolute_difference_in_changes_between_members_as_percent_of_their_mean_size": 16.0}, "LC-ωPBE-D3(BJ) against ωB97M-V": {"on_each_member's_sign": {"agree": 7, "disagree": 0}, "on_each_pair's_order": {"agree": 19, "disagree": 0, "too_close_to_tell": 2}, "mean_difference": 5.11, "mean_absolute_difference_as_percent_of_the_mean_size": 7.5, "mean_absolute_difference_in_changes_between_members_as_percent_of_their_mean_size": 11.5}, "ωB97M-V in C-PCM against ωB97M-V": {"on_each_member's_sign": {"agree": 7, "disagree": 0}, "on_each_pair's_order": {"agree": 20, "disagree": 1}, "mean_difference": -1.16, "mean_absolute_difference_as_percent_of_the_mean_size": 9.6, "mean_absolute_difference_in_changes_between_members_as_percent_of_their_mean_size": 22.9}, "CCSD(T) against ωB97M-V": {"on_each_member's_sign": {"agree": 6, "disagree": 0}, "on_each_pair's_order": {"agree": 15, "disagree": 0}, "mean_difference": 4.17, "mean_absolute_difference_as_percent_of_the_mean_size": 7.4, "mean_absolute_difference_in_changes_between_members_as_percent_of_their_mean_size": 10.2}}}, {"quantity": "the free energy of the whole reaction with the neutral reagent, between separate molecules with no explicit water at 25 °C, in kJ/mol", "methods_and_checks": ["Each cluster is a free molecule, whose name gives the bond that breaks after a dash, or as atoms 1 and 2 of its SMILES, and one step's rate isn't a film's etch rate. The functionals' values are def2-TZVPD single points by PySCF 2.15.1, in SMD water unless another continuum is named, on B3LYP-D4's structures, which a learned potential proposed, and with B3LYP-D4's vibrations. Any CCSD(T) is Psi4 1.11's DLPNO, with MP2's correction to the basis limit and ωB97M-V's solvation. The separate reactants are the cluster alone, and the etchant with its waters, each at 1 mol/L but for water, which is pure.", "Against eight measured equilibria, ωB97M-V's net reactions are 28 kJ/mol (109%) too favourable for the four in which HF replaces a borate's OH, and 6 (47%) off on average for the rest.", {"for": ["HF"], "about": "Against the NBS tables (Wagman et al., J. Phys. Chem. Ref. Data 11, Suppl. 2, 1982), ωB97M-V in SMD hydrates a lone HF 14 kJ/mol (43%) too weakly, and a water 4 kJ/mol (16%) too strongly, which by itself makes the side with HF too high."}], "members": [{"member": "water", "ωB97M-V": 4.8, "PBE0-D3(BJ)": 5.0, "r²SCAN-D4": 4.0, "LC-ωPBE-D3(BJ)": 6.6, "CCSD(T)": 6.9, "ωB97M-V in C-PCM": 5.6}, {"member": "HF", "ωB97M-V": -34.7, "PBE0-D3(BJ)": -32.7, "r²SCAN-D4": -36.9, "LC-ωPBE-D3(BJ)": -32.0, "CCSD(T)": -32.4, "ωB97M-V in C-PCM": -31.3}, {"member": "H₃PO₄", "ωB97M-V": 5.0, "PBE0-D3(BJ)": 4.6, "r²SCAN-D4": 5.5, "LC-ωPBE-D3(BJ)": 4.6, "CCSD(T)": 5.8, "ωB97M-V in C-PCM": 3.8}], "agreement": {"margin": 4.0, "all methods": {"on_each_member's_sign": {"agree": 1, "disagree": 0, "too_close_to_tell": 2}, "on_each_pair's_order": {"agree": 2, "disagree": 0, "too_close_to_tell": 1}}, "PBE0-D3(BJ) against ωB97M-V": {"on_each_member's_sign": {"agree": 3, "disagree": 0}, "on_each_pair's_order": {"agree": 2, "disagree": 0, "too_close_to_tell": 1}, "mean_difference": 0.6, "mean_absolute_difference_as_percent_of_the_mean_size": 5.8, "mean_absolute_difference_in_changes_between_members_as_percent_of_their_mean_size": 6.0}, "r²SCAN-D4 against ωB97M-V": {"on_each_member's_sign": {"agree": 2, "disagree": 0, "too_close_to_tell": 1}, "on_each_pair's_order": {"agree": 2, "disagree": 0, "too_close_to_tell": 1}, "mean_difference": -0.833, "mean_absolute_difference_as_percent_of_the_mean_size": 7.9, "mean_absolute_difference_in_changes_between_members_as_percent_of_their_mean_size": 6.8}, "LC-ωPBE-D3(BJ) against ωB97M-V": {"on_each_member's_sign": {"agree": 3, "disagree": 0}, "on_each_pair's_order": {"agree": 2, "disagree": 0, "too_close_to_tell": 1}, "mean_difference": 1.37, "mean_absolute_difference_as_percent_of_the_mean_size": 11.0, "mean_absolute_difference_in_changes_between_members_as_percent_of_their_mean_size": 7.8}, "CCSD(T) against ωB97M-V": {"on_each_member's_sign": {"agree": 3, "disagree": 0}, "on_each_pair's_order": {"agree": 2, "disagree": 0, "too_close_to_tell": 1}, "mean_difference": 1.73, "mean_absolute_difference_as_percent_of_the_mean_size": 11.7, "mean_absolute_difference_in_changes_between_members_as_percent_of_their_mean_size": 3.8}, "ωB97M-V in C-PCM against ωB97M-V": {"on_each_member's_sign": {"agree": 2, "disagree": 0, "too_close_to_tell": 1}, "on_each_pair's_order": {"agree": 2, "disagree": 0, "too_close_to_tell": 1}, "mean_difference": 1.0, "mean_absolute_difference_as_percent_of_the_mean_size": 12.1, "mean_absolute_difference_in_changes_between_members_as_percent_of_their_mean_size": 11.6}}}]}